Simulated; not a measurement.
{"formula": "Ge2SeS3", "space_group": "Cm", "property": "surface energy and band edges", "of": {"face": "(2 0 -1)", "terminations": ["S, with Se at 1.20 Å beneath it as cut", "S, with S at 1.28 Å and 2 Ge at 1.67 Å beneath it as cut"]}, "method": {"name": "r²SCAN+rVV10 on a slab, with HSE06 for the band edges that are marked so", "program": "dft", "known_error": "In our tests on ten faces, ionisation energies were on average 0.4 eV off in HSE06 and 0.8 in r²SCAN, and up to 1.1 and 1.7 too low (MgO), and seven faces' affinities 0.3 and 0.4 eV off on average, and up to 0.9 and 1.2; the surface energy is untested."}, "notes": ["Layers, chains or molecules can stay where the learned potential left them, with forces under the limit, so the outer atoms' moves are unsure.", "The cut breaks no bond between nearest neighbours.", "The slab's two sides differ, so its energy and stress are their means, and any pair of numbers is in the order of the terminations.", "The slab is bare and stoichiometric. A learned potential (PET-OMat) chose its cut and starting positions, from which r²SCAN+rVV10 relaxed it, with its middle held. A reconstruction may have been missed.", "The remaining notes are on the crystal's structure and ground state.", "The gap in r²SCAN+rVV10 is typically 20 to 30% too narrow, by our tests."], "structure": {"cell": {"a": 10.684, "b": 5.924, "c": 6.087, "beta": 123.72}, "sites": [["Ge", "4b", 0, 0.2481, 0], ["Se", "2a", 0.367, 0, 0.6424], ["S", "2a", 0.1325, 0, 0.9321], ["S", "2a", 0.6237, 0, 0.3258], ["S", "2a", 0.8732, 0, 0.0813]], "relaxed_in": "r²SCAN+rVV10", "starting_structure": "a calculated one from the Open Quantum Materials Database", "slab": {"atoms": 30, "thickness_A": 24.9, "surface_cell": {"a": 5.92, "b": 6.19, "gamma": 118.6}}}, "values": {"mean_surface_energy_J_per_m2": 0.12, "ionisation_energy_eV": [6.4, 6.55], "electron_affinity_eV": [4.54, 4.68], "ionisation_energy_hse06_eV": [6.84, 6.99], "electron_affinity_hse06_eV": [4.18, 4.33], "mean_tensile_surface_stress_averaged_over_directions_N_per_m": -0.1, "outer_atoms_move_out_from_slab_middle_A": [{"S": 0.03}, {"S": 0.02}]}, "ground_state": {"method": "r²SCAN+rVV10", "program": "dft", "energy_above_hull_meV_per_atom": 42, "magnetic_order": "none"}, "run_times": {"this_property": ["The learned potential PET-OMat, first guess at the structure, which DFT may not use (6 atoms): 7 s on 4 vCPUs (Intel Xeon).", "The learned potential PET-OMat, screening and relaxations of candidate slabs, 5 runs (at most 128 atoms): from 38 s (1 face) to 2.4 min (13 faces) on 16 vCPUs, summing to 5.8 min.", "r²SCAN+rVV10 single point, 9 runs (cell with vacuum): from 17 s (24 atoms, 16 k-points) to 30 s (42 atoms, 12 k-points) on 16 vCPUs (AMD EPYC), summing to 3.6 min.", "r²SCAN+rVV10 single point, 7 runs: from 11 s (6 atoms, 96 k-points) to 28 s (18 atoms, 16 k-points, cell with vacuum) on 4 vCPUs (AMD EPYC), summing to 1.9 min.", "r²SCAN+rVV10 relaxation in a fixed cell, 4 runs (9 k-points, cell with vacuum): from 17 s (18 atoms, 5 steps) to 44 s (42 atoms, 5 steps) on 16 vCPUs (AMD EPYC), summing to 2.0 min.", "r²SCAN+rVV10 single point with band energies, 2 runs (cell with vacuum): 49 s (42 atoms, 8 k-points, bands at 18 k-points) and 51 s (30 atoms, 16 k-points, bands at 26 k-points) on 16 vCPUs (AMD EPYC).", "r²SCAN+rVV10 single point with band energies, 2 runs (6 atoms, bands at 1 k-point): 8 s (48 k-points) and 10 s (60 k-points) on 4 vCPUs (AMD EPYC).", "HSE06 single point with band energies (6 atoms, 60 k-points, bands at 3 k-points): 19 s on 16 vCPUs (AMD EPYC).", "HSE06 single point, 2 runs (9 k-points, cell with vacuum): 3.0 min (18 atoms) and 24 min (30 atoms) on 16 vCPUs (AMD EPYC).", "Together these used 11 vCPU-hours.", "These runs were for 5 cuts of its faces together."]}}